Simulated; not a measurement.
{"formula": "Pb5ZrTi4O15", "space_group": "Cmm2", "property": "point defect", "of": {"defect": "N on O's site", "site": ["O", "8f", 0.2484, 0.3485, 0.3477]}, "method": {"name": "HSE06 supercell at one k-point, with the atoms held where r²SCAN left them after a search in PBEsol, and corrected for its size", "program": "VASP 6.6.1, with our DFT code for the band gap and the permittivities, and pydefect 0.10.1 for the correction"}, "notes": ["Only the nearest neighbours are listed, so longer bonds may be left out.", "In such a compound of Pb and Ti, HSE06's gap may be too wide as well as too narrow, and the levels' depths err with it.", "The remaining notes are on the crystal's structure and ground state.", "The gap in r²SCAN is typically 20 to 30% too narrow, by our tests."], "caution": "Some of these results are doubtful; see the notes after them.", "values": {"host_band_gap_eV": 3.21, "stable_charges": null, "transition_levels": [{"charges": "+3/+2", "above_valence_band_eV": 0.24, "below_conduction_band_eV": 2.97}, {"charges": "+2/-1", "above_valence_band_eV": null, "below_conduction_band_eV": null}]}, "structure": {"cell": {"a": 5.526, "b": 27.645, "c": 4.381}, "sites": [["Pb", "2a", 0, 0, 0], ["Pb", "4e", 0, 0.2004, -0.0056], ["Pb", "4e", 0, 0.3974, 0.9962], ["Zr", "2b", 0, 0.5, 0.4433], ["Ti", "4e", 0, 0.1025, 0.4478], ["Ti", "4e", 0, 0.2991, 0.4461], ["O", "2b", 0, 0.5, 0.8924], ["O", "4c", 0.25, 0.25, 0.3507], ["O", "4e", 0, 0.103, 0.8459], ["O", "4e", 0, 0.2997, 0.8443], ["O", "8f", 0.2403, 0.0529, 0.3517], ["O", "8f", 0.2484, 0.3485, 0.3477]], "relaxed_in": "r²SCAN", "starting_structure": "a calculated one from the Materials Project"}, "ground_state": {"method": "r²SCAN", "program": "our DFT code", "energy_above_hull_meV_per_atom": 10, "magnetic_order": "none"}, "notes_on_the_results": {"notes": ["Charges from +3 to −1 were calculated, in a supercell of 100 atoms whose images lie 10.4 Å apart. There, at one mean-value k-point, away from Γ, VASP relaxed 18 defect structures with PBEsol, and then, with r²SCAN, the best at each charge that the defect held. A relaxation stops, often at its first step in the second functional, once it is predicted to gain under 4 meV more in the first or 8 meV in the second, and that gain is counted. One that runs out of steps may have up to 50 meV left. The size correction (after Kumagai and Oba) uses a static permittivity of 19 to 84 by axis. Of three sites it is on the one that is lowest at a charge of −1, by 0.12 and 0.36 eV in PBEsol. Its other charges were started only there, and on another site its levels may differ. Of the six sites that O has, only three were calculated.", "VASP then ran HSE06 on six of the defect's structures and on the perfect cell, with the atoms held. Those are the states that were stable in r²SCAN or might become so, and the hybrid hasn't tested any other charge. The valence-band top is the perfect cell's highest level, moved by r²SCAN's step from its k-point to the true top, and the gap of 3.2 eV is HSE06's by our DFT code. These values leave out spin–orbit coupling, which narrows the ground state's gap by 0.03 eV.", "The study in r²SCAN has these doubts. The closed shell at a charge of +1 came out unstable beside a stable open one, from whose structure it wasn't started. So a lower form or spin of it may have been missed, and its energy and levels aren't settled. The hybrid ran only on its structures, so a level beside a charge of +1 isn't settled here either.", "As the Fermi level rises through the gap, the defect's charge seems to go from +3 to +2, then −1. (+3/+2) lies 0.24 eV above the valence-band top and 2.97 eV below the conduction-band bottom. (+2/−1) isn't settled, and came out 0.90 eV above the valence-band top and 2.31 eV below the conduction-band bottom. It takes more than one electron at once (negative U), and there the charge +1 lies 0.47 eV higher and 0 lies 0.26 eV higher.", "Counting from the valence-band top, the study from r²SCAN's energies, in the same gap, has (+3/+2) at 0.34 eV; (+2/−1) at 0.73 eV. Not all of that study's levels are settled.", "At a charge of −1, it has 2 Ti at 1.94 Å, where O had 2 Ti at 1.99 Å. At a charge of +2, with one unpaired electron and 82% of the atoms' spin on one N and one O, it has 1 O at 1.36 Å and 1 Ti at 2.04 Å, where O had 2 Ti at 1.99 Å (of which 1 Ti is now 2.20 Å away), and lies 0.3 Å off the site, and one O atom has moved 1.2 Å towards the defect's site. At a charge of +3, it has 1 O at 1.29 Å and 1 Ti at 2.06 Å, where O had 2 Ti at 1.99 Å (of which 1 Ti is now 3.09 Å away), and lies 1.4 Å off the site.", "At a charge of +3, HSE06 leaves a force of 1.1 eV/Å, net of any in the perfect cell, on an atom, so that state might gain up to some tenths of an eV by relaxing.", "That near the valence-band top, and at so high a charge, (+3/+2) may not lie in the gap at all, given the error of the correction for the cell's size."], "on_the_method": {"known_error": "Only two deep acceptors' levels were checked, which were 0.06 and 0.13 eV deeper than measured."}}, "run_times": {"this_property": ["Our DFT code, r²SCAN single point (25 atoms, 30 k-points): 22 s on 4 vCPUs (AMD EPYC).", "Our DFT code, HSE06 single point with band energies (25 atoms, 30 k-points, bands at 4 k-points): 4.1 min on 16 vCPUs (AMD EPYC).", "Our DFT code, r²SCAN single point with band energies (25 atoms, 72 k-points, bands at 4 k-points): 44 s on 4 vCPUs (AMD EPYC).", "Our DFT code, r²SCAN DFPT Γ-point phonons, permittivity and Born charges with their ground state (25 atoms, 30 k-points, further k-points of its own for the field's response): 2.4 min on 16 vCPUs (AMD EPYC).", "Our DFT code, r²SCAN DFPT Γ-point phonons with their ground state (25 atoms, 100 k-points): 3.1 min on 16 vCPUs (AMD EPYC).", "pydefect, finite-size charge corrections, 29 runs: 2 to 6 s each on 4 vCPUs, summing to 89 s.", "Its runs, timed or not, include those on the perfect crystal, and the semilocal search for the defect's structures."]}}